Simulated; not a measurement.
{"formula": "La6FeIn2", "space_group": "I4/mmm", "property": "optical response and colour of a metal", "method": {"name": "r²SCAN", "program": "dft", "known_error": "In our tests on 21 metals, its reflectance near 633 nm missed the measured one by 4 percentage points in the median, but by 19 to 28 in copper, TiN and AuAl₂, and in an earlier test by 38 in VN."}, "notes": ["The spectrum is that of independent particles, without local fields or spin–orbit coupling. The free electrons' damping isn't calculated, but taken as 0.1 eV. The transitions between bands are smeared by 0.1 eV, and their lifetimes, which would smooth peaks and dips, are left out.", "A reflectance is a flat surface's at normal incidence, and the colour is that of its mirror reflection in daylight. They and ε are means over polarisations. The film is free-standing and has that mean ε, and the sunlight is AM1.5G. The sphere is far smaller than the wavelength, and a value for a range is a mean over photon energy. The dip is the lowest clear local minimum from 390 to 750 nm, and its place is only rough.", "r²SCAN misplaces the f levels of La, so the transitions from or to them are unreliable.", "The lowest plasmon is taken as the first energy at which ε₁ rises through zero with an ε₂ under 2, or under 5 if that zero is sharp. The strongest peak of energy loss can lie far higher. Over 8 eV ε₁ often grazes zero, so the plasmon can be many eV wide, and another zero could have counted. Its energy hasn't been tested against measurement.", "The remaining notes are on the crystal's structure and ground state.", "r²SCAN puts the magnetic metals Cr, Fe and Co too low in energy beside many of their compounds, so one that has been made can seem unstable, most of all where that element is among its competing phases."], "values": {"unscreened_plasma_energy_of_free_electrons_eV": 2.58, "least_unscreened_plasma_energy_over_polarisations_eV": 2.1, "polarisation_of_plasmon_and_onset": "across c", "lowest_plasmon_eV": 10.76, "interband_onset_eV": null, "reflectance_percent": {"450 nm": 54, "550 nm": 57, "633 nm": 54, "650 nm": 55}, "permittivity_at_633_nm": {"ε1": 0.62, "ε2": 20}, "dip_in_reflectance": {"wavelength_nm": 400, "reflectance_percent": 49}, "interband_ε2": {"0.5 eV": 56, "0.75 eV": 46, "1 eV": 33, "1.25 eV": 28, "1.5 eV": 28, "2 eV": 21, "3 eV": 12, "5 eV": 7.4}, "colour_CIELAB": {"L*": 80, "a*": -4, "b*": 1, "C*": 4}, "sunlight_absorbed_by_an_opaque_piece_percent": 42, "daylight_through_a_10_nm_film_percent": 20, "width_of_hyperbolic_range_eV": 0.0, "absorption_of_a_small_sphere_in_water_um2_per_um3": {"400 to 700 nm": 16, "700 to 1350 nm": 4.8}, "mean_interband_ε2_from_800_to_2500_nm": 37}, "structure": {"cell": {"a": 7.333, "c": 10.588}, "sites": [["La", "4e", 0, 0, 0.2674], ["La", "8h", 0.2418, 0.2418, 0], ["Fe", "2a", 0, 0, 0], ["In", "4d", 0, 0.5, 0.25]], "relaxed_in": "r²SCAN", "starting_structure": "a calculated one from the Alexandria database"}, "ground_state": {"method": "r²SCAN", "program": "dft", "energy_above_hull_meV_per_atom": 54, "magnetic_order": "none"}, "notes_on_the_results": {"notes": ["The free electrons' plasma energy is 2.58 eV (2.8 across c and 2.1 along c). The plasmon is given for light polarised across c, where the crystal conducts best. That polarisation's ε₁ first rises through zero at 0.53 eV, but with an ε₂ of 65 that is too damped to count as a plasmon. The lowest zero that is sharp, or has little loss, is the plasmon at 10.76 eV.", "For light polarised across c, the ε₂ of the transitions between bands is already over 1 at 0.3 eV, the lowest energy that is looked at, so no onset is given. A clear window, in which it stays under 1 just above the plasmon, is looked for only where the plasmon lies under 5 eV.", "At 633 nm, by axis, ε is −0.83 + 21i across c and 3.5 + 19i along c. Depending on the polarisation, it reflects 55% across c and 50% along c, a contrast of 5 points.", "The absorption of a small sphere of it in water has no strong, clear peak between 0.5 and 5 eV, but rises to 71 μm² per μm³ by 5 eV. The sphere's plasmon needs ε₁ near −3.5 and a small ε₂.", "From 1.62 eV to 2.01 eV, ε₁ is negative for one polarisation and positive for another, and that is the widest of several such stretches. But to count as hyperbolic it has to be larger in size than ε₂ in both, and no such range is 0.05 eV wide. Within that stretch it comes nearest at 1.84 eV, where ε is −3.1 + 23i across c and 2.5 + 20i along c.", "The remaining notes are on the crystal's structure and ground state.", "The crystal's relaxation began in space group C2/m with 9 atoms in the primitive cell, and ended within 0.03 Å of the higher symmetry of space group I4/mmm."]}, "run_times": {"this_property": ["r²SCAN single point with independent-particle optics (9 atoms, 200 k-points, 100-point k-mesh for the optics, 209 bands, k·p interpolation between the k-points): 2.0 min on 4 vCPUs (AMD EPYC)."]}}